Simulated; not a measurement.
{"formula": "K5NaO2Br2", "space_group": "Amm2", "property": "Bader charges", "method": {"name": "r²SCAN+rVV10, with Bader's analysis of the density", "program": "our DFT code", "known_error": "In our tests on over 100 crystals, our DFT code's and VASP's mean charges of an element differed by 0.01 e in the median, and by about 0.3 e at most, in perchlorates, where our DFT code's match a calculation with all the electrons."}, "notes": ["A Bader charge is not an oxidation state: in a salt it's usually smaller, and in an alloy it also counts how the atoms share the space.", "Our own script averages the atoms' charges, and gives any maximum of the density on a bond between two like atoms of a non-metal or metalloid to those atoms.", "The remaining notes are on the crystal's structure and ground state.", "The gap in r²SCAN+rVV10 is typically 20 to 30% too narrow, by our tests."], "structure": {"cell": {"a": 5.208, "b": 9.54, "c": 10.368}, "sites": [["K", "2a", 0, 0, 0], ["K", "4d", 0, 0.2315, 0.2644], ["K", "4e", 0.5, 0.2331, 0.5102], ["Na", "2a", 0, 0, 0.5403], ["O", "4d", 0, 0.2286, 0.5153], ["Br", "2b", 0.5, 0, 0.2378], ["Br", "2b", 0.5, 0, 0.7739]], "relaxed_in": "r²SCAN+rVV10", "starting_structure": "a calculated one, made by putting other elements into a structure from the Materials Project or the Crystallography Open Database and relaxing it with the learned potential PET-OMat"}, "values": {"mean_charges_e": {"K": 0.79, "Na": 0.82, "O": -1.54, "Br": -0.86}, "mean_basin_volumes_Å3": {"K": 21.6, "Na": 11.6, "O": 22.0, "Br": 46.9}}, "ground_state": {"method": "r²SCAN+rVV10", "program": "our DFT code", "energy_above_hull_meV_per_atom": 13, "magnetic_order": "none"}, "run_times": {"this_property": ["Our DFT code, r²SCAN+rVV10 single point with Bader charges (10 atoms, 144 k-points): 18 s on 4 vCPUs (Intel Xeon)."]}}